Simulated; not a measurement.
{"material": "amorphous Nb₀.₈Y₀.₂O₂.₃ on monolayer WSe₂", "family": "amorphous insulators on monolayer channels", "design": {"channel": "WSe2", "host": "Nb", "guest": "Y", "share": 0.2, "nitrogen": 0}, "what": "band alignment of amorphous Nb₀.₈Y₀.₂O₂.₃ and monolayer WSe₂, as the mean of 16 stacks", "method": "A stack is periodic, with one perfect trigonal prismatic sheet of 12 formula units between the two faces of a film of the insulator. The film was melted and quenched alone by the learned potential PET-MAD, with every mass set to 25 u, and four hydrogens on each face, which extra anions balance (two H₂O in an oxide). Restraints kept it within 21 Å, the anions apart, and each hydrogen on an anion near its face. That potential, with D3's dispersion, laid the sheet on the film and set the stack's height. Then r²SCAN+rVV10 relaxed its atoms for up to about eight steps at Γ, and r²SCAN at one other k-point lined up the sheet and the film's middle by the potentials at their atoms. The insulator's edges are medians over 6 cells of the glass alone, which PET-MAD quenched and r²SCAN relaxed. They are from PBE0 with 1/ε∞ of exact exchange, in one snapshot of PET-MAD's zero-point and 300 K vibrations. The sheet is cut from the 2H crystal, as r²SCAN+rVV10 relaxes that. Its edges are the free sheet's in HSE06, each moved as spin–orbit coupling moves r²SCAN's. The code is our DFT code, but for the crystal, the spin–orbit shifts and the glass's ε∞, which are VASP's. VASP is version 6.6.1, in our patched build r9 for the channel, and our patched build r10 for the permittivity. Stacks and cells of the glass are tested by their structures, with limits of our own, and those that fail are left out of the means. A stack fails if its film flew apart in the melt, if its film is polarised, if it holds a molecule of N₂, or if it partly crystallised. A cell of the glass fails for either of the last two reasons, and also counts as partly crystallised if neighbouring cations' bond-order vectors q₆ overlap by over 0.5 on average. One with a bond between two anions is also run in r²SCAN on 2×2×2 k-points, and fails unless it has a gap of at least 0.5 eV there. Any that fail several tests are counted under only one. The method's own check against measurements was made without these tests. A film counts as polarised if its ions' formal charges, such as −2 for O, add up to a dipole of over 15 e Å, or if its potential varies by over 1 eV with depth. That potential is r²SCAN's at the atoms, less the bulk glass's, averaged over each of six layers 3 Å deep, and without the part that the two surfaces share in the median of this design's films. In 4 of the 6 cells of the glass that count, the conduction edge passes over a different number of empty levels in the snapshot than at rest, so its shift with the vibrations is partly a change of level. PET-MAD gives forces in two ways, as the gradient of its energy and by a quicker direct prediction, which needn't agree with it. The glass alone was quenched with the gradient. The stacks, and the glasses in the method's own check against measurements, were quenched with the direct forces. The optical permittivity is from r²SCAN in VASP.", "check_against_measurements": {"summary": "This method failed its check, against 20 barriers for holes by photoemission on MoS₂ and WS₂ of one or more layers. A change of insulator was 1.31 eV off (root mean square), where 0.5 was allowed and predicting no change gives 1.28. The values were 1.0 eV off, and the worst, one each of TiO₂ and ZnO, 2.5 eV. Three changes of channel on silica were 0.95 eV off, against 0.57. Six conduction edges by internal photoemission were from 0.4 eV too low to 1.4 eV too high. These figures are from before hydrogen was tethered to the anions in the melt. The channel's gap, which the barrier for electrons subtracts, is unchecked, as are the density, the permittivity and the bonds.", "properties": {}}, "caveats": ["A stack has a gap if r²SCAN gives it over 0.3 eV at its one k-point. The others are averaged in, and the mean is unsound if they are the majority.", "By our own rule, a cell is partly crystallised if its cations' strongest Bragg peak is over half a perfect crystal's. Glassy ones have 0.15 to 0.4 of it, and some lie between.", "The hybrid's gaps of these glasses can miss those of real films by about 2 eV either way. Silica's is 9.9 eV against a measured 8.9 (Afanas'ev and Stesmans, 2000).", "The quick quench leaves defects in some films, such as molecules of water, or silicon with under four anions."], "caution": "Some of these results are doubtful; see the notes after them.", "percent_of_stacks_with_a_gap": 100.0, "channel_gap_ev": 1.763, "values": {"electron_barrier_ev": -0.102, "hole_barrier_ev": 3.532, "insulator_gap_ev": 5.194, "density_g_cm3": 4.022, "optical_permittivity": 3.95}, "standard_errors_of_sampling": {"electron_barrier_ev": 0.104, "hole_barrier_ev": 0.079, "insulator_gap_ev": 0.091, "density_g_cm3": 0.036, "optical_permittivity": 0.055}, "standard_deviation_between_stacks_ev": 0.286, "with_the_glass_edges_from": {"r2scan": {"electron_barrier_ev": -0.748, "hole_barrier_ev": 2.574}, "hse06": {"electron_barrier_ev": -0.403, "hole_barrier_ev": 3.277}, "dielectric_dependent_pbe0_at_rest": {"electron_barrier_ev": -0.014, "hole_barrier_ev": 3.704}}, "tests_of_the_structures": {"stacks": {"calculated": 16, "passed": 16}, "cells_of_the_glass": {"calculated": 6, "passed": 6}}, "estimate_for_four_sheets": {"how": "No such stack was calculated. Four free sheets' edges are placed by the potentials at their outermost sheet's atoms, in the monolayer's line-up. They are from a 6×6 k-mesh, which can widen the gap by about 0.1 eV.", "electron_barrier_ev": 0.014, "hole_barrier_ev": 3.589, "channel_gap_ev": 1.59}, "definitions": "The barrier for holes is the channel's valence edge less the insulator's, and that for electrons is the insulator's conduction edge less the channel's. By our own rule, the glass's valence edge passes over one filled level for every 20 anions, which in oxides usually puts it 0.2 to 0.7 eV under the highest, and with nitrogen can put it further. Its conduction edge passes over up to as many empty levels that are spread over fewer than ten atoms.", "notes_on_the_results": {"caveats": ["The barriers rest on the dipoles of the film's faces, which the potential and the assumed amount of hydrogen set, and the standard errors leave that out. The potential feels no long-range field, and nothing keeps a film unpolarised. So a stack's barriers are for the film's middle, between faces whose own can differ by up to 1 eV in the stacks that count. An insulator that is grown on a sheet may meet it quite differently, and its screening of the sheet's gap isn't included."]}, "run_times": ["r²SCAN and HSE06 on the channel in our DFT code, 2 runs (3 to 12 atoms): 24 to 45 s each on 16 vCPUs (AMD EPYC, Intel Xeon).", "melt and quench of the film with PET-MAD, 16 runs (131 atoms): 2,088 to 4,476 s each on 4 vCPUs (AMD EPYC).", "relaxation of the sheet on the film with PET-MAD and D3, 16 runs (167 atoms): 264 to 765 s each on 4 vCPUs (AMD EPYC, Intel Xeon).", "r²SCAN+rVV10 relaxation of the stack in our DFT code, 16 runs (167 atoms): 78 to 166 s each on 16 vCPUs (AMD EPYC).", "melt, quench and vibrations of the glass with PET-MAD, on its energy's gradient, 6 runs (99 atoms): 3,350 to 3,581 s each on 4 vCPUs (AMD EPYC).", "r²SCAN relaxation of the glass in our DFT code, 6 runs (99 atoms): 157 to 786 s each on 16 vCPUs (AMD EPYC, Intel Xeon).", "levels of the glass in our DFT code, once with HSE06 and twice with dielectric-dependent PBE0, 6 runs (99 atoms): 423 to 667 s each on 16 vCPUs (Intel Xeon)."]}